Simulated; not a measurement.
{"compound": "Ru(C5H5)(CO)2I", "formula": "C7H5IO2Ru", "g_per_mol": 349.1, "ligands_with_charges_guessed_from_their_bond_lengths": {"C5H5": "c1cc[cH-]c1, bound by 5 C", "CO": "[C-]#[O+], bound by 1 C", "I": "[I-], bound by 1 I"}, "crystal": "The start is a measured structure (at 173 K, Bala et al., 2006, doi:10.1107/S1600536806020186; COD 2209473). Some of its sites were disordered, and only one of each was kept. As it's used here, it's in P2_1/c and is made of molecules, with 4 C7H5IO2Ru in a primitive cell.", "method": "Plane-wave PAW DFT in VASP 6.6.1, at 520 eV, without spin–orbit coupling. rev-vdW-DF2 relaxed the crystal, with its cell and in its starting symmetry unless a mode at Γ proved clearly unstable, and the free molecule. r²SCAN-D4, r²SCAN+rVV10 and, in all but the dearest crystals, PBE0-D4 are single points on those structures. The compound is taken to stay this crystal and to evaporate whole: melting, other crystal forms, the loss of a ligand and decomposition weren't calculated, so a value doesn't show that it can be sublimed. Each molecule is in a cube that keeps it over 9 Å from its images, with a dipole correction. The crystal's k-mesh is 3×2×2 for its energies, in a primitive cell of 6.7×9.9×13.4 Å. PBE0's exact exchange is cut off at 7 Å in both phases. No larger or smaller molecule was tried in the vapour. Every method shares rev-vdW-DF2's harmonic vibrations. The crystal has no thermal expansion or disorder, which overstates the entropy of sublimation and the pressure. The gas is ideal, with one conformer and any mirror image. Above its melting point the real pressure is the liquid's, which is lower. The vibrations come from finite differences, of 0.015 Å in the gas and 0.015 Å in the crystal, in a cell of 128 atoms at one k-point, with Phonopy and no dipole–dipole correction. Imaginary modes count as real, and none as under 8 cm⁻¹. By our own approximation, each group that can turn has a weak further spring, so that its entropy tends to a free rotor's and doesn't grow without limit.", "known_errors": ["In a check against measurements, rev-vdW-DF2 met our marks for enthalpies and temperatures, but missed our mark for changes between like compounds. They're mostly halides, carbonyls, cyclopentadienyls and β-diketonates, with no amide or alkoxide. Some vibrations, single points and gases' shapes were redone after its first scores.", "On 69 measured crystals the enthalpy's mean error was 13% in rev-vdW-DF2, 13% in r²SCAN-D4, 19% in r²SCAN+rVV10 and 11% in PBE0-D4, with biases of +8%, +3%, +17% and +3%. Part of that is the measurements', as two of one compound differ by 13% on average, in the 39 that have several. In rev-vdW-DF2 the change between 92 like pairs was off by 14 kJ/mol (81% of its mean size), with the right sign in 40 of the 53 changes of 10 kJ/mol or more.", "On 29, the kelvins at which a measured pressure is reached were off by 8%, 12%, 8% and 12%, in that order of methods, and the pressures by a mean 1.0, 1.6, 1.0 and 1.7 powers of ten. For the 16 metal-organics, hypothetical packings included, log10 of the calculated pressure over the measured one averaged +1.2, +1.9, +0.1 and +2.4, and 9 M(acac)3's entropies of sublimation were 12 to 20% too high, which r²SCAN+rVV10's high enthalpies offset.", "Hypothetical packings were off by 24% in 25 enthalpies and 15% in 6 temperatures, in rev-vdW-DF2. The worst temperature, ZrBr4's, was off by -44%.", "A second DFT program, our DFT code, repeated 44 early crystals' static energies on the same structures. It differed by a mean 1.5% in r²SCAN+rVV10, but was always lower in rev-vdW-DF2: by 4 to 7% for compounds with carbon, and by up to 18% for halides.", "In small crystals, 680 eV (six tested) or finer grids (five) moved the static energies by 0.6% at most. Another 3 Å on the least vacuum and the mesh's least repeat (eleven) moved them by up to 0.3%, or 2% in SbI3. A larger cell for the vibrations moved six crystals' entropies by up to 1.6%, and their lowest optical modes by up to 7%, but in 39 whose first cell had forces of over 0.04 eV/Å it moved the entropy by up to 6%, and in 17 of those a low mode by 10 to 58%. ", "For a random 30 early molecules of over 35 atoms, a longer search of the gas's shapes, from another seed, gained at most 0.6 kJ/mol (0.3% of the static energy). "], "spin": {"net_unpaired_electrons": "0", "about": "No other spin of the crystal's own molecule was calculated."}, "sublimation": [{"change": "Ru(C5H5)(CO)2I, crystal → Ru(C5H5)(CO)2I, gas", "static_energy_kJ_per_mol": {"rev-vdW-DF2": 101.6, "r²SCAN-D4": 94.3, "r²SCAN+rVV10": 107.2, "PBE0-D4": 99.5, "range": "12.9 kJ/mol, 13% of their mean size"}, "enthalpy_at_298_K_kJ_per_mol": {"rev-vdW-DF2": 96.5, "r²SCAN-D4": 89.1, "r²SCAN+rVV10": 102.1, "PBE0-D4": 94.4, "range": "13.0 kJ/mol, 14% of their mean size"}, "entropy_at_298_K_and_1_bar_J_per_mol_K": 203, "zero_point_change_kJ_per_mol": -2.5}], "vapour_pressure_over_the_crystal": {"°C": [25, 50, 100, 150], "log10_Pa": {"rev-vdW-DF2": [0.0], "r²SCAN-D4": [0.0, 1.2, 3.1, 4.5], "r²SCAN+rVV10": [-2.3, -0.9, 3.0], "PBE0-D4": [-0.9, 0.3, 2.4, 3.9]}, "K_at_which_it_is_133_Pa_(1_Torr)": {"rev-vdW-DF2": 375, "r²SCAN-D4": 346, "r²SCAN+rVV10": 397, "PBE0-D4": 366, "range": "51 K, 14% of their mean size"}}, "parts_of_the_first_static_energy_kJ_per_mol": {"parting_the_rigid_molecules_in_rev-vdW-DF2": 103.1, "their_relaxing_in_the_gas_in_rev-vdW-DF2": -1.4, "the_D4_term_of_r²SCAN-D4": 46.2, "the_D4_term_of_PBE0-D4": 86.6}, "in_rev-vdW-DF2": {"mean_bonds_Å": {"measured": {"Ru–I": 2.701, "Ru–C": 2.135}, "relaxed_crystal": {"Ru–I": 2.732, "Ru–C": 2.145}, "gas": {"Ru–I": 2.712, "Ru–C": 2.148}}, "crystal": {"density_g_per_cm3": 2.66, "short_contacts_between_molecules_Å": {"O···H": 2.44, "I···H": 3.05, "C···H": 2.9, "Ru···O": 4.39}, "lowest_optical_modes_at_Γ_cm-1": "9 24 28 29 30 35 36 40 46 46 47 50", "space_group": "P2_1/c", "hall_symbol": "-P 2ybc", "cell_Å_and_degrees": [6.725, 9.89, 13.418, 90.0, 102.39, 90.0], "fractional_sites": "I 0.2073 0.2465 0.8469; Ru 0.8295 0.2467 0.7211; O 0.6913 0.4684 0.8472; O 0.6914 0.0260 0.8481; C 0.7455 0.3822 0.8002; C 0.7455 0.1118 0.8006; C 0.8561 0.1288 0.5795; C 0.9820 0.2457 0.5840; C 0.6502 0.1745 0.5717; C 0.8578 0.3635 0.5792; C 0.6512 0.3192 0.5715; H 0.9042 0.0237 0.5816; H 0.1468 0.2452 0.5939; H 0.5172 0.1102 0.5667; H 0.9074 0.4683 0.5810; H 0.5192 0.3845 0.5663"}, "gas": {"Ru(C5H5)(CO)2I": {"search": "The learned potential OrbMol-v2 relaxed 24 shaken starts, with any groups turned, and no other isomer tried. DFT relaxed the shape that it has in the crystal's start, and the potential's lowest. They ended within 0.3 kJ/mol. One ring was then turned halfway to its next atom and it was relaxed again, which gained under 0.3 kJ/mol, if anything.", "ligand_atoms_at_bonding_distance": "Ru has 7 C and 1 I", "dipole_D": 5.96, "symmetry_within_0.3_Å": {"symmetry_number": 1}, "lowest_modes_cm-1": "26 63 72 87 101 107 190 315 342 357 437 491", "structure_Å": "I 1.321 1.217 0.629; Ru -0.566 -0.527 -0.240; O -2.380 0.344 2.026; O 0.679 -2.692 1.477; C -1.660 0.014 1.177; C 0.209 -1.841 0.841; C -1.575 0.441 -2.033; C -2.167 -0.842 -1.762; C -0.208 0.219 -2.373; C -1.160 -1.840 -1.943; C 0.059 -1.180 -2.326; H -2.075 1.404 -1.988; H -3.203 -1.024 -1.488; H 0.525 0.995 -2.580; H -1.300 -2.913 -1.830; H 1.010 -1.658 -2.542"}}}, "run_times": ["r²SCAN single point on a molecule, to choose its spin, in VASP (16 atoms): 59 s on 16 vCPUs (AMD EPYC).", "rev-vdW-DF2 relaxation of a crystal and its cell in VASP (64 atoms): 1,505 s on 16 vCPUs (AMD EPYC).", "rev-vdW-DF2 force constants of a crystal by finite differences in VASP, 2 runs (128 atoms): 3,692 to 3,731 s each on 16 vCPUs (AMD EPYC).", "phonons and free energies from the force constants, in Phonopy (64 atoms): 3 s on 4 vCPUs (AMD EPYC).", "single points on a crystal, up to r²SCAN+rVV10, in VASP (64 atoms): 311 s on 16 vCPUs (Intel Xeon).", "single points on a crystal, up to PBE0, in VASP (64 atoms): 4,776 s on 16 vCPUs (AMD EPYC).", "rev-vdW-DF2 single point on a molecule in its crystal's shape, in VASP (16 atoms): 69 s on 16 vCPUs (AMD EPYC).", "a search of a molecule's shapes, with the learned potential OrbMol-v2 (16 atoms): 31 s on 8 vCPUs (AMD EPYC).", "rev-vdW-DF2 relaxation of a molecule in VASP, 3 runs (16 atoms): 448 to 546 s each on 16 vCPUs (AMD EPYC).", "rev-vdW-DF2 force constants of a molecule by finite differences in VASP (16 atoms): 1,873 s on 16 vCPUs (AMD EPYC).", "single points on a molecule, up to r²SCAN+rVV10, in VASP (16 atoms): 195 s on 16 vCPUs (AMD EPYC).", "single points on a molecule, up to PBE0, in VASP (16 atoms): 123 s on 16 vCPUs (AMD EPYC)."]}